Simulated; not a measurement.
{"formula": "AlF3", "space_group": "R-3c", "property": "point defect", "of": {"defect": "Si on Al's site"}, "method": {"name": "HSE06 supercell at one k-point, with the atoms relaxed from where r²SCAN left them after a search in PBEsol, and corrected for its size, with r²SCAN's changes of energy in a larger supercell of 152 atoms", "program": "VASP 6.6.1, with our DFT code for the band gap and the permittivities, and pydefect 0.10.1 for the correction", "known_error": "Twenty donors' levels were 0.13 eV from measured ones on average, but the eight deeper than 0.1 eV were 0.3 off and the worst 1.2; those tests had no larger supercell and no relaxation in the hybrid."}, "notes": ["Charges from +1 to −1 were calculated, in a supercell of 64 atoms whose images lie 9.8 Å apart. There, at one mean-value k-point, away from Γ, VASP relaxed ten defect structures with PBEsol, and then, with r²SCAN, the best at each charge that the defect held. A relaxation stops, often at its first step in the second functional, once it is predicted to gain under 4 meV more in the first or 8 meV in the second, and that gain is counted. One that runs out of steps may have up to 50 meV left. The size correction (after Kumagai and Oba) uses a static permittivity of 4.7 to 4.9 by axis.", "Only the nearest neighbours are listed, so longer bonds may be left out.", "The remaining notes are on the crystal's structure and ground state.", "The gap of a halide in r²SCAN is typically 25 to 35% too narrow, by our tests."], "caution": "Some of these results are doubtful; see the notes after them.", "values": {"host_band_gap_eV": 10.52, "stable_charges": [1, -1], "transition_levels": [{"charges": "+1/-1", "above_valence_band_eV": 8.7, "below_conduction_band_eV": 1.82}]}, "structure": {"cell": {"a": 4.884, "c": 12.482}, "sites": [["Al", "6b", 0, 0, 0], ["F", "18e", 0.4136, 0, 0.25]], "relaxed_in": "r²SCAN", "starting_structure": "a measured one from the Crystallography Open Database"}, "ground_state": {"method": "r²SCAN", "program": "our DFT code", "energy_above_hull_meV_per_atom": 0, "magnetic_order": "none"}, "notes_on_the_results": {"notes": ["VASP then relaxed the perfect cell and three of the defect's structures in HSE06, on the same lattice. The perfect cell's atoms moved by up to 0.01 Å, which gained 0.01 eV, and the defect's structures were given the same moves beforehand. The valence-band top is the perfect cell's highest level, moved by r²SCAN's step from its k-point to the true top. The gap of 10.52 eV is HSE06's by our DFT code on r²SCAN's structure, plus the 0.01 eV by which relaxing widened it at the cell's k-point.", "With r²SCAN, VASP also relaxed the states that are stable or nearly so in a larger supercell, of 152 atoms whose images lie 12.5 Å apart, and corrected them likewise. That changed their energies by −0.02 eV at +1, −0.01 eV at 0 and −0.19 eV at −1. HSE06 wasn't run in that cell, and its energies at those charges are given the same changes.", "As the Fermi level rises through the gap, the defect's charge goes from +1 to −1. (+1/−1) lies 8.70 eV above the valence-band top and 1.82 eV below the conduction-band bottom. It takes more than one electron at once (negative U), and there the charge 0 lies 0.70 eV higher.", "Counting from the valence-band top, the study from r²SCAN's energies, in HSE06's gap of 10.51 eV on r²SCAN's structure, has (+1/−1) at 8.79 eV.", "At a charge of +1, it has 6 F at 1.70 Å, where Al had 6 F at 1.80 Å. At a charge of −1, it has 6 F at 1.93 to 2.21 Å, where Al had 6 F at 1.80 Å.", "The defect's own relaxation in HSE06 gained 0.00 eV at +1, 0.01 eV at 0 and 0.02 eV at −1.", "HSE06 often makes so wide a gap too narrow, by a few tenths of an eV or, in the widest, by over 2 eV, so levels may lie further from one edge or both than is given, and one just inside the true gap may be missed."]}, "run_times": {"this_property": ["Our DFT code, r²SCAN single point (8 atoms, 5×5×5 k-mesh): 4 s on 4 vCPUs (AMD EPYC).", "Our DFT code, HSE06 single point with band energies (8 atoms, 4×4×4 k-mesh, bands at 1 k-point): 8 s on 16 vCPUs (AMD EPYC).", "Our DFT code, r²SCAN single point with band energies (8 atoms, 6×6×6 k-mesh, bands at 4 k-points): 4 s on 4 vCPUs (AMD EPYC).", "Our DFT code, r²SCAN DFPT Γ-point phonons, permittivity and Born charges with their ground state (8 atoms, 5×5×5 k-mesh, 5×5×5 k-mesh for the density and further k-points of its own for the field's response): 8 s on 16 vCPUs (AMD EPYC).", "pydefect, finite-size charge corrections, 12 runs: 2 to 3 s each on 4 vCPUs, summing to 27 s.", "Its runs, timed or not, include those on the perfect crystal, and the semilocal search for the defect's structures."]}}